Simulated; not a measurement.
{"formula": "LaAuZn2", "space_group": "F-43m", "property": "orbital make-up of the electronic states", "method": {"name": "r²SCAN, with Löwdin's projections of the states", "program": "our DFT code", "known_error": "In our tests on 61 crystals, our DFT code and VASP agreed within 0.05 eV on a centre and 1 point on a share nine times in ten, but another choice of orbitals often changes a share by 10 to 60% of itself, and typically moves a centre by 0.1 eV, or by 0.3 for an early metal's d and 0.7 for a metal's p."}, "notes": ["Our DFT code projects the states on free atoms' orbitals, made orthogonal by Löwdin's method, and our own script averages over energy, so counts and shares are approximate.", "A shell's centre is the mean energy of the middle 80% of its filled states, over all its element's atoms, and its marks are the means around their 10% and 90% points. Its count includes its share of the bonds, so a formally empty shell has one too.", "In our tests against measurement (in arXiv:1505.05245 and arXiv:2007.11150), r²SCAN put the d states of Zn and Cd 1.6 to 3.2 eV too high.", "Energies are from the Fermi level, and states are counted down to −12 eV, or −17 for La 5d and Zn 3d. A shell may have gaps between its marks, so its centre is a mean and needn't be a level. Weight in a distant band can pull a mark far out, and the centre too.", "Densities of states are of both spins, and are converged to about 5%, except beside narrow peaks and in dips. Those at the Fermi level are averaged over about 0.1 eV, so beside a steep edge they take in its tail.", "The d shell of La is wide enough to take in part of the neighbours' states, so its weight in the filled states and at the Fermi level can be too high.", "The f shell of La is empty in the free atom, so its count is mixed in from other states, and its weight in the filled states and at the Fermi level depends much on the projection.", "These states are calculated without spin–orbit coupling, which would split Au 5d."], "caution": "Some of these results are doubtful; see the notes after them.", "values": {"filled_shells": {"La 5d": {"electrons_per_atom": 3.2, "centre_eV": -2.27, "lower_mark_eV": -5.7, "upper_mark_eV": -0.2}, "La 4f": {"electrons_per_atom": 0.2, "centre_eV": -2.13, "lower_mark_eV": -5.4, "upper_mark_eV": -0.2}, "Au 5d": {"electrons_per_atom": 9.6, "centre_eV": -4.63, "lower_mark_eV": -5.4, "upper_mark_eV": -3.8}, "Zn 3d": {"electrons_per_atom": 10.0, "centre_eV": -7.25, "lower_mark_eV": -7.5, "upper_mark_eV": -7.0}}, "states_at_the_fermi_level_per_eV_per_atom": 0.43, "mean_states_per_eV_per_atom_in_ranges_from_the_fermi_level": {"−1.5 to 0 eV": 0.44, "−0.3 to 0 eV": 0.61, "0 to 0.3 eV": 0.31, "0 to 1.5 eV": 0.36}, "shares_at_the_fermi_level_percent": {"La 5d": 49, "La 4f": 5, "Au 5d": 3, "Zn 3d": 1, "the rest": 42}, "states_at_the_fermi_level_per_eV_per_atom_of_its_element": {"La 5d": 0.85, "La 4f": 0.087, "Au 5d": 0.057, "Zn 3d": 0.006}}, "structure": {"cell": {"a": 6.958}, "sites": [["La", "4a", 0, 0, 0], ["Au", "4c", 0.25, 0.25, 0.25], ["Zn", "4b", 0.5, 0.5, 0.5], ["Zn", "4d", 0.75, 0.75, 0.75]], "relaxed_in": "r²SCAN", "starting_structure": "a guess, made by putting other elements into a known structure and scaling its cell"}, "ground_state": {"method": "r²SCAN", "program": "our DFT code", "energy_above_hull_meV_per_atom": 168, "magnetic_order": "none"}, "notes_on_the_results": {"notes": ["Within 1.5 eV of the Fermi level the density of states, per eV and atom and averaged over about 0.1 eV, is highest (1.07) at −0.35 eV. It stays above half of that from −0.53 to −0.12 eV. Within 1.5 eV of the Fermi level it is lowest (0.23) at the lower end of that range.", "The rest of the states lies in shells that aren't named, such as most elements' outer s, or in no orbital, as between the atoms. At the Fermi level it is so large that the named shells are a poor description. Most metals' empty p shells aren't projected on, so their neighbours' counts and shares take in part of that weight.", "The remaining notes are on the crystal's structure and ground state.", "Another structure of this formula, one from Alexandria in space group Cmcm, lies 149 meV per atom below the crystal."]}, "run_times": {"this_property": ["Our DFT code, r²SCAN single point with density of states (4 atoms, 9×9×9 k-mesh, 16×16×16 k-mesh for the density of states): 17 s on 4 vCPUs (Intel Xeon)."]}}